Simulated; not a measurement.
{"formula": "Au2S", "space_group": "Pn-3m", "property": "Seebeck coefficient against doping and temperature", "of": {"carriers": "electrons"}, "method": {"name": "Boltzmann equation at a constant relaxation time, on r²SCAN's bands with spin–orbit coupling", "program": "The DFT code and BoltzTraP2 26.3.1"}, "notes": ["BoltzTraP2 interpolated the bands from 88 k-points that symmetry leaves distinct, and misses further points near the edges by about 1 meV.", "Each mass is that of one parabolic band with as many electrons and the same conductivity or Seebeck coefficient.", "While one sign of carrier conducts, the coefficient depends on how the relaxation time changes with energy, and not on its length. The second set of values has scattering in proportion to the density of states, which in doped crystals missed measurements by more, nearly always falling short, and sometimes had the wrong sign.", "Doping only moves the Fermi level in the static crystal's bands, which is crude at 10²¹ per cm³. Phonon drag and polarons are left out, and whether the crystal can be so doped or so heated isn't calculated.", "The remaining notes are on the crystal's structure and ground state.", "The gap in r²SCAN is typically 20 to 30% too narrow, by our tests.", "With spin–orbit coupling a gap in r²SCAN is usually too narrow, so it needn't be nearer the real one than the gap without."], "caution": "Some of these results are doubtful; see the notes after them.", "structure": {"origin_choice": 2, "cell": {"a": 5.279}, "sites": [["Au", "4b", 0, 0, 0], ["S", "2a", 0.25, 0.25, 0.25]], "relaxed_in": "r²SCAN", "starting_structure": "a measured one from the Crystallography Open Database"}, "values": {"net_doping_per_cm3": [1e+18, 1e+19, 1e+20, 1e+21], "seebeck_coefficient_microvolt_per_K": {"300 K": [-412, -230, -123, -43], "600 K": [-570, -377, -209, -82], "900 K": [-653, -456, -270, -115]}, "seebeck_coefficient_with_scattering_by_density_of_states_microvolt_per_K": {"300 K": [-328, -142, -23, -20], "600 K": [-440, -247, -92, -37], "900 K": [-524, -328, -153, -55]}, "conductivity_over_relaxation_time_1e18_per_ohm_m_s": {"300 K": [0.11, 1.1, 9.3, 74], "600 K": [0.093, 0.92, 8.6, 71], "900 K": [0.082, 0.82, 7.9, 68]}, "fermi_level_above_the_conduction_band_bottom_eV": {"300 K": [-0.05, 0.02, 0.12, 0.32], "600 K": [-0.18, -0.06, 0.08, 0.31], "900 K": [-0.35, -0.17, 0.02, 0.29]}, "conductivity_mass_in_electron_masses": {"300 K": [0.26, 0.27, 0.3, 0.38], "600 K": [0.3, 0.31, 0.33, 0.4], "900 K": [0.34, 0.34, 0.36, 0.42]}, "seebeck_mass_in_electron_masses": {"300 K": [0.53, 0.57, 1.0, 1.4], "600 K": [0.91, 0.94, 1.1, 1.4], "900 K": [1.1, 1.2, 1.2, 1.4]}, "highest_power_factor_over_relaxation_time_1e10_W_per_m_K2_s": {"300 K": 16, "600 K": 52, "900 K": 91}, "doping_at_that_power_factor_per_cm3": {"300 K": 3e+20, "600 K": 5e+20, "900 K": 7e+20}, "seebeck_coefficient_at_that_power_factor_microvolt_per_K": {"300 K": -79, "600 K": -116, "900 K": -135}, "with_a_coefficient_of_at_least_100_microvolt_per_K": {"highest_power_factor_over_relaxation_time_1e10_W_per_m_K2_s": {"300 K": 16}, "doping_at_that_power_factor_per_cm3": {"300 K": 2e+20}, "seebeck_coefficient_at_that_power_factor_microvolt_per_K": {"300 K": -101}}, "gap_of_these_bands_eV": 2.0}, "ground_state": {"method": "r²SCAN", "program": "dft", "energy_above_hull_meV_per_atom": 0, "magnetic_order": "none"}, "notes_on_the_results": {"notes": ["The bands have a gap of 2.00 eV, against a gap of 2.43 eV without spin–orbit coupling.", "Within 0.3 eV of their bottom, the conduction bands have minima at Γ (one valley, shared by 2 bands), at a point near k = (0.5, 0.5, 0.15) (6 valleys, 0.10 eV higher) and at Γ (one valley, 0.20 eV higher). Here k is in the reciprocal axes of the conventional cell. Valleys with a barrier of under 15 meV between them count as one.", "The highest power factor is sought among the dopings of 10¹⁷ to 10²¹ per cm³ that give the coefficient the carriers' own sign, and leave the Fermi level within 0.5 eV of the gap. At 300 K its coefficient is under 100 μV/K in size, so the carriers' own conduction of heat would leave a poor thermoelectric.", "The remaining notes are on the crystal's structure and ground state.", "Its volume ends 16% larger than in the measured structure from which it began, which is beyond the usual error."], "on_the_method": {"known_error": "In our only tests with gaps over 1 eV in r²SCAN, on three oxides and TiCoSb, whose gaps reach 2.2 eV, it fell short of all 14 measured coefficients, typically by a third."}}, "run_times": {"this_property": ["r²SCAN+SOC single point with band energies, 3 runs (6 atoms, 54 k-points): from 14 s (bands at 11 k-points) to 18 s (bands at 19 k-points) on 4 vCPUs (AMD EPYC), summing to 48 s.", "r²SCAN+SOC single point with band energies (6 atoms, 54 k-points, bands at 60 k-points): 10 s on 16 vCPUs (AMD EPYC).", "BoltzTraP2, band interpolation and Boltzmann transport (6 atoms, 7 bands, 88 irreducible k-points): 8 s on 4 vCPUs (Intel Xeon).", "BoltzTraP2, band interpolation and search for valleys (6 atoms, 7 bands, 88 irreducible k-points): 9 s on 4 vCPUs (Intel Xeon).", "Together these used 7.0 vCPU-minutes."]}}